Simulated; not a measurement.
{"subject": "GaAs with Ge on 3.12% of the Ga sites (6.9×10²⁰ cm⁻³)", "series": ["Dopants on 3.12% of the Ga sites of GaAs (6.9×10²⁰ cm⁻³)", "Ge on Ga in GaAs"], "host": {"name": "GaAs", "space_group": "F-43m", "conventional_vectors_ang": {"a": [5.668, 0.0, 0.0], "b": [0.0, 5.668, 0.0], "c": [0.0, 0.0, 5.668]}, "about": "Its lattice was relaxed beforehand in our DFT code, with r²SCAN.", "conduction_edge_at": "Γ", "valence_edge_at": "Γ"}, "cell": {"about": "One neutral dopant in a periodic cell with the undoped lattice, so the dopants form an ordered array, all of them substitutional, with no pairs, clusters or compensating defects. It doesn't show whether so much can be dissolved, or how much of it would be active in a real sample. In particular, one neutral dopant can't form a negative DX centre by taking another's electron.", "formula": "Ga31As32Ge", "nearest_dopants_apart_ang": 11.3, "vectors_ang": [[11.336, 0.0, 0.0], [0.0, 11.336, 0.0], [0.0, 0.0, 11.336]]}, "structure": {"method": "r²SCAN in VASP 6.6.1 (our patched build), on a k-mesh of 3×3×3, through Γ, with our own optimiser. PBEsol first relaxed 6 starts with no symmetry in a cell of 64 atoms: the dopant on its site, with its neighbours moved out or in, with a bond broken in either of two ways, and shaken. r²SCAN then relaxed the lowest few there, each with the symmetry that it nearly had, and the best once more with no symmetry and a bond stretched. A form with less symmetry is taken only if it's lower by about 0.03 eV. In r²SCAN, a dopant whose valence differs from the replaced atom's began with a moment, and unless one is given lost it, or was lower without it. A hybrid's own relaxation, which wasn't run, might trap a carrier that this leaves free.", "site": "Ga site, beside 4 As", "point_group": "-43m", "keeps_the_site's_symmetry": true, "dopant's_move_ang": 0.0, "bonds_ang": ["As 2.490", "As 2.490", "As 2.490", "As 2.490"], "the_replaced_atom's_bonds_ang": ["As 2.454", "As 2.454", "As 2.454", "As 2.454"], "atoms_near_the_dopant_ang": ["Ge 0.000 0.000 0.000", "As -1.438 1.438 -1.438", "As -1.438 -1.438 1.437", "As 1.438 1.438 1.437", "As 1.438 -1.438 -1.438", "Ga -0.014 2.845 2.845", "Ga 0.014 2.845 -2.845", "Ga 0.014 -2.845 2.845", "Ga -0.014 -2.845 -2.845", "Ga 2.845 -0.014 2.845", "Ga 2.845 0.014 -2.845", "Ga 2.845 2.845 -0.014", "Ga 2.845 -2.845 0.014", "Ga -2.845 0.014 2.845", "Ga -2.845 -0.014 -2.845", "Ga -2.845 2.845 0.014", "Ga -2.845 -2.845 -0.014"]}, "lattice_strain": {"method": "r²SCAN in VASP 6.6.1 (our patched build): the doped cell's stress, less the undoped cell's and corrected for the plane waves' cutoff and the forces left on its atoms, over the host's stiffness. This is the strain that would free the cell, to first order, averaged over the dopant's orientations. It includes the free carriers' own effect. The bands below are at the undoped lattice, and the gap's further change is the undoped host's under this strain, in r²SCAN.", "known_error": "Against measured lattices, for 17 dopants in Si, Ge, diamond, GaAs, GaSb and two oxides, the median error in the strain over the dopants' density was 0.25 Å³, or 9%, with every sign right, which passed our check. In those oxides, Nb's in SrTiO₃ was 1% too large, and Sn's in In₂O₃ 37% too small. It has no layered host. ", "mean_linear_strain_percent": 0.194, "linear_strain_over_the_dopants'_density_ang3": 2.83, "gap's_further_change_eV": -0.047}, "bands": {"method": "Each method is a self-consistent run in VASP 6.6.1 (our patched build) on the structure above, with a Gaussian smearing of 0.08 eV and no spin–orbit coupling. Our own script unfolds its orbitals by projecting them on the host's Bloch states. A doped cell's band edge is where most of the weight of the host's edge state has gone, so the dopant's own states may lie in the gap beyond it. Where the dopant splits degenerate states, an edge or valley is the mean of those that fold onto one k-point of the cell. Changes are from the same cell with no dopant, and an edge's own shift is against the mean potential at the cores of the host's atoms beyond the dopant's neighbours. A share on an atom is that of the weight within all the atoms' spheres. Carriers count as free where over half of their orbital (or 35%, if that gives a whole number of them) lies on the host's few states nearest the edge, or nearly all on its nearest dozen, and the edge itself holds some. Two filled orbitals that share one such state evenly count as one. The plane waves reach 430 eV, with the PAW files As_GW, Ga_d_GW and Ge_d_GW. The undoped host's Fermi surface for that many carriers comes from fine k-meshes of its primitive cell, in the same method, at 0 K, and gives the rigid bands' values. The unfolded band's shift and slope at 4 pairs of k-points then give the values with the dopant, and those with the same carriers in a uniform background in its place. Those points lie away from the array's Bragg planes, on HSE06's surface for the nearest of 0.5, 1, 2 or 3 carriers in the cell. An ordered array also slows an orbital just by mixing in the host's states that it folds nearby, as a random alloy wouldn't. So the slope is divided by that which the same mixture of up to 14 of the nearest would have in the rigid bands. The Fermi level and the edges keep the array's repulsion between those states, except among nearly level ones, whose mean is taken. The optical mass is ne²/ε₀ωp², with ωp unscreened, so a measured plasma edge lies lower by about √ε∞. It has no enhancement by phonons. None of these functionals has the carriers' dynamical screening, which narrows a real doped crystal's gap, and only the hybrid has part of their exchange. The absorption edge is the lowest vertical transition that the carriers don't block, whether or not it's allowed, with no excitons or band tails. The band that holds no carriers is taken to shift as its edge does. The array folds host states near the conduction edge onto each other, and the dopant's self-consistent potential mixes them. The scattering potential is the root-mean-square matrix element between those that first become nearly level, about 0.42 eV from the edge and 0.96 Å⁻¹ apart, times the cell's volume. Where a second band is nearly level at the same wavevector, the mean includes the element with it too, which may be zero by symmetry. In the Born approximation the rate of scattering between them goes as its square. It isn't a mobility, and says nothing of scattering between other states. It's left out where the dopant mixes them strongly with further levels.", "known_error": "The masses missed our check against measured plasma energies: for 10 pairs of host and dopant, HSE06's median error was 32%, and the meta-GGAs' 19 to 34%. In HSE06, Mo in In₂O₃ got no mass, and counts as a miss. P in Ge was within 1%, Sn in In₂O₃ about 10% too light, C in GaAs 45% too heavy, and Nb in SrTiO₃ 65% too light. Two labs' masses for Al in ZnO themselves differ by a factor of 1.8. The rise of the absorption edge, or of the Fermi level over the valence edge, missed our check: for 10 donors in oxides and GaN, HSE06's was always above the measured one, by a median of 0.24 eV, or 82%, and the meta-GGAs' by 0.23 to 0.29 eV. It had the right order in 39 of the 41 pairs of one lab's samples that differ by over 0.05 eV. The gap's narrowing by carriers missed our check: for Si in β-Ga₂O₃ and Zn in GaAs, HSE06 gave only about 12% of that inferred from measurements, and the meta-GGAs about 5%. Which of a dopant's carriers are bound, and its own levels, weren't checked against measurements, and one dopant in a cell can't be a mixture of charge states. Mo on 6.25% of In₂O₃'s In sites has no free electrons here in HSE06, though measured Mo-doped films have 2 to 5×10²⁰ cm⁻³. In our tests on F in ZnO and Al in Si, a cutoff of 620 eV with finer grids moved the meta-GGAs' change of gap, Fermi level and mass by at most 1%. For Al in 54 atoms of Si, a finer k-mesh moved HSE06's by 3%, 1% and under 1%. The array's shape matters. For 147 dopants in two shapes of cell, scaled to one concentration, r²SCAN's change of gap differed by a median of 0.012 eV (28% of it), and for one in ten by over 0.04 eV, or more than its own size. Between two shapes of cell, for 120 donors and acceptors in r²SCAN, the dopant's effect on the Fermi level differed by a median of 0.006 eV (2% of its depth), and for one in ten by over 0.04 eV (9%). Its effect on the mass differed by under 4% of the mass for nine in ten.", "HSE06, a screened hybrid": {"k_mesh": "2×2×2, shifted off Γ", "spin": "It was run without spin.", "outcome": "Each dopant gives 1 free electron to the host's conduction band, or 6.9×10²⁰ cm⁻³.", "undoped_gap_eV": 1.304, "gap_change_eV": -0.226, "conduction_edge": {"shift_eV": -0.266, "weight_kept_percent": 60, "on_the_dopant_percent": 12.0, "split_between": [{"shift_eV": -0.266, "weight_percent": 60}, {"shift_eV": 0.135, "weight_percent": 38}]}, "valence_edge": {"shift_eV": -0.039, "weight_kept_percent": 100, "on_the_dopant_percent": 0.6}, "next_valleys": [{"band": "conduction", "at": "L", "from_the_edge_when_undoped_eV": 0.411, "change_eV": 0.182}], "free_electrons": {"undoped_in_a_uniform_background": {"gap_change_eV": -0.016, "fermi_level_above_the_conduction_edge_eV": 0.732, "absorption_edge's_rise_eV": 0.754, "optical_mass_in_electron_masses": 0.193, "unscreened_plasma_energy_eV": 2.21}, "undoped_with_rigid_bands": {"fermi_level_above_the_conduction_edge_eV": 0.74, "absorption_edge's_rise_eV": 0.777, "optical_mass_in_electron_masses": 0.195, "unscreened_plasma_energy_eV": 2.2, "states_at_the_fermi_level_per_eV_cm3": 4.4e+21}}, "scattering_potential_for_electrons_eV_ang3": 140.0, "notes": ["We couldn't follow the unfolded band at the sampled k-points, where the dopant mixes strongly with it or another band crosses it, so it's given no Fermi level or mass."]}, "r²SCAN, a meta-GGA": {"k_mesh": "6×6×6, shifted off Γ", "spin": "It was started with a moment, and lost it.", "outcome": "Each dopant gives 1 free electron to the host's conduction band, or 6.9×10²⁰ cm⁻³.", "gap_change_eV": -0.17, "conduction_edge": {"shift_eV": -0.208, "weight_kept_percent": 68, "on_the_dopant_percent": 9.9, "split_between": [{"shift_eV": -0.208, "weight_percent": 68}, {"shift_eV": 0.16, "weight_percent": 30}]}, "valence_edge": {"shift_eV": -0.037, "weight_kept_percent": 100, "on_the_dopant_percent": 0.5}, "next_valleys": [{"band": "conduction", "at": "L", "from_the_edge_when_undoped_eV": 0.409, "change_eV": 0.135}], "free_electrons": {"undoped_in_a_uniform_background": {"gap_change_eV": -0.004, "fermi_level_above_the_conduction_edge_eV": 0.744, "absorption_edge's_rise_eV": 0.776, "optical_mass_in_electron_masses": 0.197, "unscreened_plasma_energy_eV": 2.19}, "undoped_with_rigid_bands": {"fermi_level_above_the_conduction_edge_eV": 0.747, "absorption_edge's_rise_eV": 0.783, "optical_mass_in_electron_masses": 0.197, "unscreened_plasma_energy_eV": 2.19, "states_at_the_fermi_level_per_eV_cm3": 3.3e+21}, "rigid_bands'_change_with_spin_orbit_coupling": {"fermi_level's_depth_eV": -0.001, "optical_mass_percent": 0}}, "scattering_potential_for_electrons_eV_ang3": 120.0, "notes": ["We couldn't follow the unfolded band at the sampled k-points, where the dopant mixes strongly with it or another band crosses it, so it's given no Fermi level or mass."]}, "TASK, a meta-GGA made for band gaps": {"k_mesh": "6×6×6, shifted off Γ", "spin": "It was started with a moment, and lost it.", "outcome": "The dopant mixes so strongly with the host's conduction band that its electrons are neither clearly free nor clearly bound, so they are given no number, Fermi level or mass.", "conduction_edge": {"note": "It isn't well defined, since the dopant spreads its weight over levels that lie well apart.", "split_between": [{"shift_eV": -0.317, "weight_percent": 49}, {"shift_eV": 0.086, "weight_percent": 48}]}, "valence_edge": {"shift_eV": -0.035, "weight_kept_percent": 100, "on_the_dopant_percent": 0.5}, "next_valleys": [{"band": "conduction", "at": "L", "from_the_edge_when_undoped_eV": 0.337, "change_eV": null}]}, "LAK, a meta-GGA made for gaps and bonding": {"k_mesh": "6×6×6, shifted off Γ", "spin": "It was started with a moment, and lost it.", "outcome": "Each dopant gives 1 free electron to the host's conduction band, or 6.9×10²⁰ cm⁻³.", "conduction_edge": {"note": "It isn't well defined, since the dopant spreads its weight over levels that lie well apart.", "split_between": [{"shift_eV": -0.284, "weight_percent": 48}, {"shift_eV": 0.073, "weight_percent": 49}]}, "valence_edge": {"shift_eV": -0.035, "weight_kept_percent": 100, "on_the_dopant_percent": 0.6}, "next_valleys": [{"band": "conduction", "at": "L", "from_the_edge_when_undoped_eV": 0.269, "change_eV": null}], "free_electrons": {"undoped_in_a_uniform_background": {"gap_change_eV": -0.007, "fermi_level_above_the_conduction_edge_eV": 0.592, "absorption_edge's_rise_eV": 0.618, "optical_mass_in_electron_masses": 0.21, "unscreened_plasma_energy_eV": 2.12}, "undoped_with_rigid_bands": {"fermi_level_above_the_conduction_edge_eV": 0.593, "absorption_edge's_rise_eV": 0.626, "optical_mass_in_electron_masses": 0.21, "unscreened_plasma_energy_eV": 2.12, "states_at_the_fermi_level_per_eV_cm3": 4.2e+21}}, "notes": ["We couldn't follow the unfolded band at the sampled k-points, where the dopant mixes strongly with it or another band crosses it, so it's given no Fermi level or mass."]}, "agreement": "The methods that give one agree on the number of free carriers. At the undoped lattice the gap narrows in HSE06 and r²SCAN."}, "run_times": ["PBEsol relaxation of a doped cell in VASP, 6 runs (64 atoms): 220 to 444 s each on 8 vCPUs (AMD EPYC, Intel Xeon).", "r²SCAN relaxation of a doped cell in VASP, 4 runs (64 atoms): 1,264 to 4,707 s each on 32 vCPUs (AMD EPYC, Intel Xeon).", "r²SCAN bands of the doped cell in VASP, 2 runs (64 atoms): 1,056 to 1,410 s each on 32 vCPUs (AMD EPYC, Intel Xeon).", "r²SCAN stress of the doped cell in VASP (64 atoms): 3,100 s on 32 vCPUs (AMD EPYC).", "r²SCAN stress of the undoped cell in VASP (64 atoms): 769 s on 32 vCPUs (AMD EPYC).", "r²SCAN bands of the undoped cell in VASP (64 atoms): 1,124 s on 32 vCPUs (AMD EPYC).", "r²SCAN bands of the undoped cell with carriers in a uniform background in VASP (64 atoms): 904 s on 32 vCPUs (AMD EPYC).", "TASK bands of the doped cell in VASP (64 atoms): 3,308 s on 32 vCPUs (AMD EPYC).", "TASK bands of the undoped cell in VASP (64 atoms): 997 s on 32 vCPUs (AMD EPYC).", "TASK bands of the undoped cell with carriers in a uniform background in VASP (64 atoms): 976 s on 32 vCPUs (AMD EPYC).", "LAK bands of the doped cell in VASP (64 atoms): 2,392 s on 32 vCPUs (AMD EPYC).", "LAK bands of the undoped cell in VASP (64 atoms): 998 s on 32 vCPUs (AMD EPYC).", "LAK bands of the undoped cell with carriers in a uniform background in VASP (64 atoms): 907 s on 32 vCPUs (AMD EPYC).", "HSE06 bands of the doped cell in VASP (64 atoms): 7,029 s on 32 vCPUs (AMD EPYC).", "HSE06 bands of the undoped cell in VASP (64 atoms): 5,250 s on 32 vCPUs (Intel Xeon).", "HSE06 bands of the undoped cell with carriers in a uniform background in VASP (64 atoms): 5,019 s on 32 vCPUs (AMD EPYC)."]}